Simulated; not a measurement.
{"formula": "Ag2Sc2HfS6", "space_group": "P-31m", "property": "point defect", "of": {"defect": "S vacancy"}, "method": {"name": "r²SCAN supercell at one k-point, searched from several starting structures in PBEsol, corrected for its size, and set against HSE06's band edges", "program": "VASP 6.6.1, with our DFT code for the band edges and the permittivity, and pydefect 0.10.1 for the correction", "known_error": "Seven anion vacancies' levels were 0.6 eV from measured ones on average; formation energies were 0.5 eV off for Schottky and Frenkel pairs, nearly all in halides, and a like calculation of neutral oxygen vacancies was 0.8 eV off."}, "notes": ["Only the nearest neighbours are listed, so longer bonds may be left out.", "The remaining notes are on the crystal's structure and ground state.", "r²SCAN puts Cu's and Ag's filled d levels too high, so such a compound's gap is typically 0.6 to 1.1 eV too narrow, and can close."], "caution": "Some of these results are doubtful; see the notes after them.", "values": {"host_band_gap_eV": 1.86, "stable_charges": [2, 0], "further_charges_may_be_stable": true, "transition_levels": [{"charges": "+2/0", "above_valence_band_eV": 0.89, "below_conduction_band_eV": 0.97}], "formation_energy_with_fermi_level_at_valence_band_top_eV": {"+2": 0.71, "+1": 2.06, "0": 2.5}, "formation_energy_with_fermi_level_in_mid_gap_eV": 2.5, "growth_for_these_energies": {"favours_the_defect": "most", "chemical_potentials_from_elements_at_0_K_eV": {"S": -0.43}, "in_equilibrium_with": ["the phases into which the crystal would decompose, in its place", "elemental Ag", "solid AgScS₂ from the Materials Project", "solid Sc₂S₃ from the Materials Project"]}, "opposite_growth": {"chemical_potentials_from_elements_at_0_K_eV": {"S": -0.02}, "in_equilibrium_with": ["the phases into which the crystal would decompose, in its place", "solid AgScS₂ from the Materials Project", "solid Sc₂S₃ from the Materials Project", "solid AgS₂ (structure by analogy)"], "adds_to_formation_energy_eV": 0.42}, "capture_of_a_carrier": {"charge_before": 1, "captures": "hole", "zero_phonon_line_eV": 1.35, "relaxation_energy_eV": 1.4, "mean_phonon_energy_meV": null, "huang_rhys_factor": null, "classical_barrier_to_nonradiative_capture_eV": null, "emission_peak_if_radiative_eV": null, "emission_width_at_300_K_eV": null}}, "structure": {"cell": {"a": 6.383, "c": 6.392}, "sites": [["Ag", "2c", "1/3", "2/3", 0], ["Sc", "2d", "1/3", "2/3", 0.5], ["Hf", "1b", 0, 0, 0.5], ["S", "6k", 0.3284, 0, 0.2735]], "relaxed_in": "r²SCAN", "starting_structure": "a calculated one from the Alexandria database"}, "ground_state": {"method": "r²SCAN", "program": "our DFT code", "energy_above_hull_meV_per_atom": 20, "magnetic_order": "none"}, "notes_on_the_results": {"notes": ["The perfect crystal gains by a distortion that a defect or a carrier set off in another calculation, so it is probably unstable at 0 K, and these numbers are for the undistorted form.", "Charges from +2 to 0 were calculated, in a supercell of 66 atoms whose images lie 11.1 Å apart. There, at one mean-value k-point, away from Γ, VASP relaxed eight defect structures with PBEsol, and then, with r²SCAN, the best at each charge that the defect held. A relaxation stops, often at its first step in the second functional, once it is predicted to gain under 4 meV more in the first or 8 meV in the second, and that gain is counted. One that runs out of steps may have up to 50 meV left. The size correction (after Kumagai and Oba) uses a static permittivity of 12 to 29 by axis. Of two sites it is on the one that is lowest at a charge of +2, by 0.01 eV in PBEsol. Its other charges were started only there, and on another site its levels may differ.", "Aligned by the mean electrostatic potential, HSE06's valence-band top lies 0.37 eV below r²SCAN's, and its conduction-band bottom 0.22 eV above r²SCAN's, whose gap is 1.27 eV with the supercell's settings. These values leave out spin–orbit coupling, which narrows the ground state's gap by 0.02 eV. Unless it is said below, a deep level stays put while those edges move, so its depth changes by that edge's shift.", "The level (+2/0) takes more than one electron at once (negative U), and there the charge +1 lies 0.46 eV higher.", "At a charge of +2, its nearest Hf (at first 2.55 Å away) moves about 0.4 Å outwards, its 2 nearest Sc (at first 2.59 Å away) move about 0.2 Å outwards, and its 2 nearest Ag (at first 2.77 Å away) move about 0.3 Å outwards. At a charge of 0, one Ag atom nearby moves 1.9 Å, and then has 2 Ag at 2.60 to 3.17 Å, 3 S at 2.64 to 2.80 Å, 1 Sc at 2.95 Å and 1 Hf at 3.16 Å, while one other Ag atom moves 1.8 Å towards the site.", "These energies put the crystal 20 meV per atom above its competing phases of other formulas, which is within the functional's error, so it is taken as level with them, which narrows the chemical potentials' range or fixes them.", "At a charge of +1 the defect can capture a hole from the valence-band top, which frees 1.35 eV. The atoms then rearrange, by 33.8 amu^½ Å in mass-weighted distance, and give 1.40 eV to phonons, which is more than that, so it gives off no light. Of that relaxation, 0.12 eV is the correction for the cell's size, mostly for the ions' polarisation beyond it. The motion and its forces are only those within the cell. An atom moves by 1.5 Å or more, so that distance is too long if a like site lies nearer. By the forces that set off that motion, the phonons' mean energy is 9 meV, and so the Huang–Rhys factor is 165. The two states' parabolas cross 0.00 eV up, which is the classical barrier to capture without light. Any error in HSE06's gap passes into these energies. This capture is at the level (+2/+1), 1.35 eV above the valence-band top and 0.51 eV below the conduction-band bottom. That isn't among the levels above, since the state at a charge of +1 misses being stable by 0.46 eV where it comes nearest. In that state, with one unpaired electron and 57% of the atoms' spin on two Ag, two Sc and one Hf, one Ag atom nearby moves 2.0 Å, and then has 3 S at 2.52 to 2.67 Å and 1 Ag at 2.76 Å, while one other Ag atom moves 2.0 Å. One pair of parabolas doesn't describe so long a move, so the phonons' energy, the Huang–Rhys factor and the barrier can't be trusted. In our tests in GaN, this method's emission peaks were 0.15 to 0.9 eV too low.", "At a charge of +2 at least one starting structure didn't settle, or rearranged the whole cell, and is left out. No run was made at a negative charge, since the search stops where PBEsol shows no level of the defect's own for more electrons, so such a state isn't ruled out.", "The remaining notes are on the crystal's structure and ground state.", "The crystal's relaxation began in space group C2/m with 11 atoms in the primitive cell, and ended within 0.03 Å of the higher symmetry of space group P-31m."]}, "run_times": {"this_property": ["Our DFT code, r²SCAN single point, 2 runs (11 atoms): 7 s (36 k-points) and 14 s (180 k-points) on 4 vCPUs (Intel Xeon).", "Our DFT code, HSE06 single point with band energies (11 atoms, 81 k-points, bands at 8 k-points): 3.6 min on 16 vCPUs (AMD EPYC).", "Our DFT code, r²SCAN single point with band energies (11 atoms, 90 k-points, bands at 4 k-points): 14 s on 4 vCPUs (Intel Xeon).", "Our DFT code, r²SCAN DFPT Γ-point phonons, permittivity and Born charges with their ground state (11 atoms, 72 k-points, 7×7×7 k-mesh for the density and further k-points of its own for the field's response): 1.8 min on 16 vCPUs (AMD EPYC).", "pydefect, finite-size charge corrections, 11 runs: 2 to 3 s each on 4 vCPUs, summing to 25 s.", "Its runs, timed or not, include those on the perfect crystal, and any on an element, but not those behind its hull of competing phases."]}}